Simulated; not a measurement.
{"formula": "KAuF5", "space_group": "P-1", "property": "band gap", "method": {"name": "HSE06, without phonons or spin–orbit coupling, but for the values that name the coupling", "program": "dft", "known_error": "In our one test on a compound with trivalent Cu, Ag or Au, the mixed-valent AgO, HSE06's gap was a few tenths of an eV narrower than the measured one, though it often overstates other metals' gaps between d levels."}, "notes": ["If this gap lies between the filled and the empty d levels of Au, excitations within that shell can absorb light far below it.", "The change that spin–orbit coupling makes to the gap is from HSE06 made self-consistent with it.", "Coordinates of k are in the reciprocal axes of the conventional cell."], "values": {"band_gap_eV": 3.42, "gap_type": "indirect, but nearly direct", "valence_top_at": "zone-boundary point k = (0.5, −0.5, 0)", "conduction_bottom_at": "zone-boundary point k = (0, 0, 0.5)", "least_direct_gap_eV": 3.44, "least_direct_gap_at": "zone-boundary point k = (0.5, −0.5, 0)", "band_gap_with_spin_orbit_eV": 3.15, "gap_type_with_spin_orbit": "indirect", "least_direct_gap_with_spin_orbit_eV": 3.18}, "structure": {"cell": {"a": 5.495, "b": 5.61, "c": 8.641, "alpha": 100.18, "beta": 103.82, "gamma": 111.2}, "sites": [["K", "2i", 0.2477, 0.5359, 0.7977], ["Au", "1a", 0, 0, 0], ["Au", "1f", 0.5, 0, 0.5], ["F", "2i", 0.1696, 0.3829, 0.0996], ["F", "2i", 0.2021, 0.6997, 0.5091], ["F", "2i", 0.2826, 0.0563, 0.8959], ["F", "2i", 0.2942, 0.9431, 0.2726], ["F", "2i", 0.335, 0.2283, 0.5682]], "relaxed_in": "r²SCAN", "starting_structure": "a calculated one from the Alexandria database"}, "ground_state": {"method": "r²SCAN", "program": "dft", "energy_above_hull_meV_per_atom": 21, "band_gap_eV": 2.04, "band_gap_with_spin_orbit_eV": 1.82, "magnetic_order": "none"}, "notes_on_the_results": {"notes": ["In hindsight, the test on AgO probably shows no error of HSE06's."]}, "run_times": {"this_property": ["HSE06 single point with band energies, 2 runs (14 atoms): 13 s (18 k-points, bands at 2 k-points) and 30 s (60 k-points, bands at 8 k-points) on 16 vCPUs (Intel Xeon).", "HSE06+SOC single point with band energies (14 atoms, 18 k-points, bands at 2 k-points): 1.9 min on 16 vCPUs (Intel Xeon).", "Together these used 41 vCPU-minutes."]}}